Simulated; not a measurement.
{"formula": "Bi4Te5S", "space_group": "Cm", "property": "second-order optical susceptibility", "method": {"name": "r²SCAN perturbation theory to third order, for the electrons at low frequency with the ions held, on the structure from r²SCAN+rVV10", "program": "The DFT code, with our own scripts for the figures over directions", "known_error": "The error of these figures isn't known, since our tests against measurement counted no such run."}, "notes": ["The response has local fields but no excitons, and keeps r²SCAN's own gap, which is about 0.7 eV on its k-mesh, though a mesh can miss the band edges.", "Where a cation has a lone pair, as Pb, Bi and Sn can, r²SCAN can greatly overstate the polar distortion, as it did in PbTiO₃ and Sn₂P₂S₆.", "The remaining notes are on the crystal's structure and ground state.", "Without spin–orbit coupling, the gap in r²SCAN+rVV10 of a compound of Pb, Bi or Po can be far wider than the real one, as it is in PbTe and Bi₂Te₃.", "With spin–orbit coupling a gap in r²SCAN+rVV10 is usually too narrow, so it needn't be nearer the real one than the gap without."], "caution": "Some of these results are doubtful; see the notes after them.", "values": {"powder_d_pm_per_V": null, "largest_d_with_pump_and_harmonic_polarised_alike_pm_per_V": null}, "structure": {"cell": {"a": 20.866, "b": 4.335, "c": 7.49, "beta": 97.09}, "sites": [["Bi", "2a", 0, 0, 0], ["Bi", "2a", 0.2017, 0, 0.4103], ["Bi", "2a", 0.4974, 0, 0.5204], ["Bi", "2a", 0.6968, 0, 0.9108], ["Te", "2a", 0.0997, 0, 0.7068], ["Te", "2a", 0.2827, 0, 0.0997], ["Te", "2a", 0.5962, 0, 0.21], ["Te", "2a", 0.7838, 0, 0.6107], ["Te", "2a", 0.9161, 0, 0.3146], ["S", "2a", 0.4359, 0, 0.8204]], "relaxed_in": "r²SCAN+rVV10", "starting_structure": "a calculated one, made by putting other elements into a structure from the Materials Project or the Crystallography Open Database and relaxing it with the learned potential PET-OMat"}, "ground_state": {"method": "r²SCAN+rVV10", "program": "dft", "energy_above_hull_meV_per_atom": 28, "magnetic_order": "none"}, "notes_on_the_results": {"notes": ["This run failed a check, so its figures are only in these notes, as calculated, and aren't given as values. In r²SCAN+rVV10 the least direct gap is only 0.67 eV, under our limit of 0.7 eV, below which a response of third order depends strongly on the gap, and may not be converged.", "d = χ⁽²⁾/2 in pm/V, with x along a, y along b and z normal to both: d₃₂ = +295, d₁₂ = +196, d₃₃ = −159, d₁₃ = +156, d₁₁ = +116, d₃₁ = +16.1, and symmetry gives the rest.", "Kurtz and Perry's root mean square over orientations, as for a powder, is 271 pm/V. With the pump and its harmonic polarised alike, d reaches 439 pm/V, at θ = 62° from z and φ = 62° from x.", "The electrons' refractive index at low frequency is 4.062 for light polarised at θ = 84° from z and φ = 0° from x; 4.987 along c; 5.061 along b (x lies along a, and z is normal to a and b). Miller's ratio, the powder's d over the cube of the mean susceptibility of 21.3, is 0.028 pm/V. The run bounds its own numerical error at 0.41 pm/V in an entry of d.", "Spin–orbit coupling, which this response leaves out, closes the crystal's calculated gap, and if it closes the real one these values don't hold."]}, "run_times": {"this_property": ["r²SCAN DFPT Raman tensors and χ⁽²⁾ with their ground state (10 atoms, 36 k-points, 288-point k-mesh for the density and further k-points of its own for the field's response): 69 min on 16 vCPUs (AMD EPYC)."]}}